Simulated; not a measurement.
{"formula": "Y5Co2Rh", "space_group": "I4/mcm", "property": "magnetic moments under pressure", "method": {"name": "r²SCAN, from cells of slightly less and more volume with the shape and atoms relaxed, at 0 K", "program": "dft", "known_error": "In our tests of r²SCAN on three strongly magnetic metals, the net moment's fall with pressure was within 12% of the measured one in two of them, but three times too small in YFe₂, and in 29 crystals whose d ln m/d ln V was 1 or more, another meta-GGA found no magnetic order in half, and typically differed by a factor of two in the rest."}, "notes": ["The remaining notes are on the crystal's structure and ground state.", "r²SCAN puts the magnetic metals Cr, Fe and Co too low in energy beside many of their compounds, so one that has been made can seem unstable, most of all where that element is among its competing phases.", "r²SCAN can give a metal moments that are too large, or that the real one lacks, and can choose the wrong order."], "caution": "The crystal's structure or ground state is in some doubt; see the notes after the results.", "values": {"log_moment_slope_with_log_volume": 2.49, "hydrostatic_bulk_modulus_GPa": 69.3}, "structure": {"cell": {"a": 7.096, "c": 14.629}, "sites": [["Y", "4c", 0, 0, 0], ["Y", "16l", 0.1771, 0.6771, 0.1438], ["Co", "8h", 0.3916, 0.8916, 0], ["Rh", "4a", 0, 0, 0.25]], "relaxed_in": "r²SCAN", "starting_structure": "a calculated one from the Alexandria database"}, "ground_state": {"method": "r²SCAN", "program": "dft", "energy_above_hull_meV_per_atom": 51, "magnetic_order": "antiferromagnetic"}, "notes_on_the_results": {"notes": ["With 2% less and more volume (steps of 0.02 in ln V), and the shape and atoms relaxed, in the same magnetic order, the pressure changes by +1.44 and −1.34 GPa, which is a bulk modulus of 69.3 GPa. Each 1% of volume changes a by 0.29% and c by 0.43%.", "The integral of the spin density's size, which is 0.52 μB per atom, changes by −5.10% when squeezed and by +4.85% when stretched, so d ln m/d ln V is 2.49.", "The remaining notes are on the crystal's structure and ground state.", "In its magnetic order, a distortion strains the crystal by up to 0.7%, which is averaged out in the structure that is given."]}, "run_times": {"this_property": ["r²SCAN relaxation in a fixed cell, 8 runs (32 atoms, 128 k-points, spin-polarised): from 1.7 min (1 step) to 6.8 min (2 steps) on 16 vCPUs, summing to 42 min."]}}